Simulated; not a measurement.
{"series": "one dangling bond's passivants (at H114, a dangling bond on Si, backed by two Si and one O) in a stack of HfO₂/SiO₂ on Si(001) (model 2), by the passivant", "what_changes": "the passivant", "about": "These values are gathered from the members' own records, and the series may have further members that aren't given here. A pair of members is compared in the methods that have both. The methods disagree on it if two put it in opposite orders, each by more than any stated margin, and it's otherwise too close to tell if one is within that margin. Signs are counted likewise. A percentage is null where the mean size is within the margin. Agreement between methods doesn't show that they're right.", "quantities": [{"quantity": "the binding energy against the free atoms or radicals, in eV, with the Fermi level at mid-gap in Si", "methods_and_checks": ["Plane-wave PAW DFT, with waves that fade out about a cutoff of 510 eV and end at 561, the one k-point (¼, ¼, ¼) and 0.01 eV of Gaussian smearing. The meta-GGA r²SCAN and the screened hybrid HSE06 each relaxed all the atoms, at a fixed lattice. The learned potential PET-MAD proposed the forms. Each defect is in its lowest held charge, and a group such as OH is whole unless a note says otherwise. A layer's band edges are calculated apart, in the same functional on a k-mesh, and lined up by the potential at its inner atoms. They are the bulk material's, and lack a thin layer's confinement, though a monolayer's are those of the lone sheet. A crystal's have r²SCAN's shift from spin–orbit coupling, which nothing else has, and a glass's lie in the tails of its bands. Against 10 measured activation energies of H₂'s reaction with dangling bonds and of the H's loss, with zero-point terms, HSE06 was 0.35 eV off on average (16% of their size). That missed our marks, but beat predicting no change between like cases. The others' mean misses were: HISS 0.36 eV (17%), r²SCAN 0.39 eV (18%). At the Si and Ge of a channel, its barriers counted from H₂ in the gas were on average 0.33 eV too low (21%), and its energies to free an H atom 0.48 eV too high (18%). Some of the measured barriers count from H₂ dissolved in the oxide, which could move that first error by 0.1 eV (6%) either way. Those are all in Si, SiGe, SiC or SiO₂, and no other material's, passivant's or step's energy was checked. r²SCAN's anharmonic X–H stretches were on average 2.6% from 12 measured ones, some of them on free surfaces. That failed our check, as it did no better between like cases than predicting no change. Against 10 measured levels of dangling bonds at Si and SiC under SiO₂, HSE06 was 0.58 eV off on average (28% of the gap). That failed our check, as it did no better between like cases than predicting no change. On Si its +1/0 levels were on average 0.31 eV too low (28%), and its 0/−1 levels 0.13 eV too high (12%). On SiC those of a C adatom over a second-layer C, which may not be the measured centre, were 2.01 eV too high (62%). Against 46 measured levels of main-group defects in bulk crystals, placed in the middle of such stacks' channels, HSE06 gave a value for 43, and was 0.13 eV off on average (7% of the gap). That missed our marks, but beat predicting no change between like cases. Against 24 measured levels of transition metals placed likewise, HSE06 was 0.18 eV off on average (13% of the gap). That passed our check. Against 9 measured levels in insulators, which are less surely assigned, HSE06 gave a value for 7, and was 0.54 eV off on average (8% of the insulator's calculated gap), mostly too low. That missed our marks, but beat predicting no change between like cases. Against 36 measured valence offsets at insulators, HSE06 was 0.73 eV off on average (36% of their size), mostly too low. That missed our marks, but beat predicting no change between like cases. HSE06's isotropic hyperfine couplings were a median of 22% from 9 measured ones. That missed our marks, but beat predicting no change between like cases. For HfO₂/SiO₂ on Si(001) (model 2), the HSE06 barrier for holes from Si into amorphous SiO₂, as a mean over its interfaces, is 0.63 eV (14%) under the median of 4 laboratories' measurements. For HfO₂/SiO₂ on Si(001) (model 2), the HSE06 barrier for holes from amorphous HfO₂ into amorphous SiO₂, as a mean over its interfaces, is 0.32 eV (32%) under the median of 2 laboratories' measurements. For HfO₂/SiO₂ on Si(001) (model 2), the HSE06 barrier for electrons from the valence edge of Si into amorphous SiO₂, as a mean over its interfaces, is 0.60 eV (14%) under the median of 2 laboratories' measurements. On HfO₂/SiO₂ on Si(001) (model 2): The disorder of so small a cell leaves a built-in field of about 0.6 V/nm in the film, in HSE06, which shifts its levels with depth."], "members": [{"member": "F", "note": "The stack was built round an H atom at this site, so a larger passivant may have less room than one that was there as the insulator grew.", "HSE06": 6.19, "HISS": 6.3, "r²SCAN": 6.31}, {"member": "H", "HSE06": 3.64, "HISS": 3.71, "r²SCAN": 3.66}], "agreement": {"margin": 0.05, "all methods": {"on_each_member's_sign": {"agree": 2, "disagree": 0}, "on_each_pair's_order": {"agree": 1, "disagree": 0}}, "HISS against HSE06": {"on_each_member's_sign": {"agree": 2, "disagree": 0}, "on_each_pair's_order": {"agree": 1, "disagree": 0}, "mean_difference": 0.09, "mean_absolute_difference_as_percent_of_the_mean_size": 1.8, "mean_absolute_difference_in_changes_between_members_as_percent_of_their_mean_size": 1.6}, "r²SCAN against HSE06": {"on_each_member's_sign": {"agree": 2, "disagree": 0}, "on_each_pair's_order": {"agree": 1, "disagree": 0}, "mean_difference": 0.07, "mean_absolute_difference_as_percent_of_the_mean_size": 1.4, "mean_absolute_difference_in_changes_between_members_as_percent_of_their_mean_size": 3.9}}}, {"quantity": "the energy that passivation takes up, in eV, with atoms exchanged with their elements and the Fermi level at mid-gap in Si", "methods_and_checks": ["Plane-wave PAW DFT, with waves that fade out about a cutoff of 510 eV and end at 561, the one k-point (¼, ¼, ¼) and 0.01 eV of Gaussian smearing. The meta-GGA r²SCAN and the screened hybrid HSE06 each relaxed all the atoms, at a fixed lattice. The learned potential PET-MAD proposed the forms. Each defect is in its lowest held charge, and a group such as OH is whole unless a note says otherwise. A layer's band edges are calculated apart, in the same functional on a k-mesh, and lined up by the potential at its inner atoms. They are the bulk material's, and lack a thin layer's confinement, though a monolayer's are those of the lone sheet. A crystal's have r²SCAN's shift from spin–orbit coupling, which nothing else has, and a glass's lie in the tails of its bands. Against 10 measured activation energies of H₂'s reaction with dangling bonds and of the H's loss, with zero-point terms, HSE06 was 0.35 eV off on average (16% of their size). That missed our marks, but beat predicting no change between like cases. The others' mean misses were: HISS 0.36 eV (17%), r²SCAN 0.39 eV (18%). At the Si and Ge of a channel, its barriers counted from H₂ in the gas were on average 0.33 eV too low (21%), and its energies to free an H atom 0.48 eV too high (18%). Some of the measured barriers count from H₂ dissolved in the oxide, which could move that first error by 0.1 eV (6%) either way. Those are all in Si, SiGe, SiC or SiO₂, and no other material's, passivant's or step's energy was checked. r²SCAN's anharmonic X–H stretches were on average 2.6% from 12 measured ones, some of them on free surfaces. That failed our check, as it did no better between like cases than predicting no change. Against 10 measured levels of dangling bonds at Si and SiC under SiO₂, HSE06 was 0.58 eV off on average (28% of the gap). That failed our check, as it did no better between like cases than predicting no change. On Si its +1/0 levels were on average 0.31 eV too low (28%), and its 0/−1 levels 0.13 eV too high (12%). On SiC those of a C adatom over a second-layer C, which may not be the measured centre, were 2.01 eV too high (62%). Against 46 measured levels of main-group defects in bulk crystals, placed in the middle of such stacks' channels, HSE06 gave a value for 43, and was 0.13 eV off on average (7% of the gap). That missed our marks, but beat predicting no change between like cases. Against 24 measured levels of transition metals placed likewise, HSE06 was 0.18 eV off on average (13% of the gap). That passed our check. Against 9 measured levels in insulators, which are less surely assigned, HSE06 gave a value for 7, and was 0.54 eV off on average (8% of the insulator's calculated gap), mostly too low. That missed our marks, but beat predicting no change between like cases. Against 36 measured valence offsets at insulators, HSE06 was 0.73 eV off on average (36% of their size), mostly too low. That missed our marks, but beat predicting no change between like cases. HSE06's isotropic hyperfine couplings were a median of 22% from 9 measured ones. That missed our marks, but beat predicting no change between like cases. For HfO₂/SiO₂ on Si(001) (model 2), the HSE06 barrier for holes from Si into amorphous SiO₂, as a mean over its interfaces, is 0.63 eV (14%) under the median of 4 laboratories' measurements. For HfO₂/SiO₂ on Si(001) (model 2), the HSE06 barrier for holes from amorphous HfO₂ into amorphous SiO₂, as a mean over its interfaces, is 0.32 eV (32%) under the median of 2 laboratories' measurements. For HfO₂/SiO₂ on Si(001) (model 2), the HSE06 barrier for electrons from the valence edge of Si into amorphous SiO₂, as a mean over its interfaces, is 0.60 eV (14%) under the median of 2 laboratories' measurements. On HfO₂/SiO₂ on Si(001) (model 2): The disorder of so small a cell leaves a built-in field of about 0.6 V/nm in the film, in HSE06, which shifts its levels with depth."], "members": [{"member": "F", "note": "The stack was built round an H atom at this site, so a larger passivant may have less room than one that was there as the insulator grew.", "HSE06": -5.41, "HISS": -5.66, "r²SCAN": -5.46}, {"member": "H", "HSE06": -1.38, "HISS": -1.45, "r²SCAN": -1.33}], "agreement": {"margin": 0.05, "all methods": {"on_each_member's_sign": {"agree": 2, "disagree": 0}, "on_each_pair's_order": {"agree": 1, "disagree": 0}}, "HISS against HSE06": {"on_each_member's_sign": {"agree": 2, "disagree": 0}, "on_each_pair's_order": {"agree": 1, "disagree": 0}, "mean_difference": -0.16, "mean_absolute_difference_as_percent_of_the_mean_size": 4.7, "mean_absolute_difference_in_changes_between_members_as_percent_of_their_mean_size": 4.5}, "r²SCAN against HSE06": {"on_each_member's_sign": {"agree": 2, "disagree": 0}, "on_each_pair's_order": {"agree": 1, "disagree": 0}, "mean_difference": 0.0, "mean_absolute_difference_as_percent_of_the_mean_size": 1.5, "mean_absolute_difference_in_changes_between_members_as_percent_of_their_mean_size": 2.5}}}]}